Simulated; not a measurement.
{"formula": "TlCrHfSe4", "space_group": "P2/m", "property": "Bader charges", "method": {"name": "r²SCAN+rVV10, with Bader's analysis of the density", "program": "our DFT code", "known_error": "In our tests on over 100 crystals, our DFT code's and VASP's mean charges of an element differed by 0.01 e in the median, and by about 0.3 e at most, in perchlorates, where our DFT code's match a calculation with all the electrons."}, "notes": ["Sites are numbered by element in the order of the structure's list, and are given only where an element's atoms differ by 0.05 e or more.", "A Bader charge is not an oxidation state: in a salt it's usually smaller, and in an alloy it also counts how the atoms share the space.", "Our own script averages the atoms' charges, and gives any maximum of the density on a bond between two like atoms of a non-metal or metalloid to those atoms.", "The values leave out spin–orbit coupling.", "The remaining notes are on the crystal's structure and ground state.", "Without a U, the gap in r²SCAN+rVV10 of a compound with moments on an open d shell can be several times too narrow.", "With spin–orbit coupling a gap in r²SCAN+rVV10 is usually too narrow, so it needn't be nearer the real one than the gap without.", "r²SCAN+rVV10 can choose the wrong magnetic order, or give one to a crystal that really has none."], "structure": {"cell": {"a": 6.386, "b": 3.762, "c": 7.9, "beta": 91.41}, "sites": [["Tl", "1a", 0, 0, 0], ["Cr", "1c", 0, 0, 0.5], ["Hf", "1h", 0.5, 0.5, 0.5], ["Se", "2m", 0.3337, 0, 0.693], ["Se", "2n", 0.1481, 0.5, 0.3166]], "relaxed_in": "r²SCAN+rVV10", "starting_structure": "a calculated one, made by putting other elements into a structure from the Materials Project or the Crystallography Open Database and relaxing it with the learned potential PET-OMat"}, "values": {"mean_charges_e": {"Tl": 0.62, "Cr": 1.26, "Hf": 2.11, "Se": -1.0}, "charges_of_unlike_sites_e": {"Se1": -1.02, "Se2": -0.97}, "mean_basin_volumes_Å3": {"Tl": 32.3, "Cr": 10.8, "Hf": 13.0, "Se": 31.4}}, "ground_state": {"method": "r²SCAN+rVV10", "program": "our DFT code", "energy_above_hull_meV_per_atom": 17, "magnetic_order": "antiferromagnetic"}, "notes_on_the_results": {"notes": ["The basins leave out 4% of the cell, where the density is under 0.001 electrons per bohr³."]}, "run_times": {"this_property": ["Our DFT code, r²SCAN+rVV10 single point with Bader charges (14 atoms, 100 k-points, spin-polarised): 23 s on 16 vCPUs (AMD EPYC)."]}}